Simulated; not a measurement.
{"formula": "V2Ni3Ga", "space_group": "Cmmm", "property": "orbital make-up of the electronic states", "method": {"name": "r²SCAN, with Löwdin's projections of the states", "program": "our DFT code", "known_error": "In our tests on 61 crystals, our DFT code and VASP agreed within 0.05 eV on a centre and 1 point on a share nine times in ten, but another choice of orbitals often changes a share by 10 to 60% of itself, and typically moves a centre by 0.1 eV, or by 0.3 for an early metal's d and 0.7 for a metal's p."}, "notes": ["Our DFT code projects the states on free atoms' orbitals, made orthogonal by Löwdin's method, and our own script averages over energy, so counts and shares are approximate.", "A shell's centre is the mean energy of the middle 80% of its filled states, over all its element's atoms, and its marks are the means around their 10% and 90% points. Its count includes its share of the bonds, so a formally empty shell has one too.", "Energies are from the Fermi level, and states are counted down to −12 eV, or −17 for V 3d, Ga 4s and Ga 4p. A shell may have gaps between its marks, so its centre is a mean and needn't be a level. Weight in a distant band can pull a mark far out, and the centre too.", "Densities of states are of both spins, and are converged to about 5%, except beside narrow peaks and in dips. Those at the Fermi level are averaged over about 0.1 eV, so beside a steep edge they take in its tail.", "The rest of the states lies in shells that aren't named, such as most elements' outer s, or in no orbital, as between the atoms. Most metals' empty p shells aren't projected on, so their neighbours' counts and shares take in part of that weight.", "The remaining notes are on the crystal's structure and ground state.", "r²SCAN can give a metal moments that are too large, or that the real one lacks, and can choose the wrong order."], "structure": {"cell": {"a": 3.811, "b": 11.184, "c": 3.409}, "sites": [["V", "4i", 0, 0.3305, 0], ["Ni", "2c", 0.5, 0, 0.5], ["Ni", "4j", 0, 0.1678, 0.5], ["Ga", "2a", 0, 0, 0]], "relaxed_in": "r²SCAN", "starting_structure": "a calculated one from the Alexandria database"}, "values": {"filled_shells": {"V 3d": {"electrons_per_atom": 3.9, "centre_eV": -2.16, "lower_mark_eV": -4.5, "upper_mark_eV": -0.4}, "Ni 3d": {"electrons_per_atom": 8.8, "centre_eV": -2.5, "lower_mark_eV": -4.0, "upper_mark_eV": -1.1}, "Ga 4s": {"electrons_per_atom": 1.3, "centre_eV": -7.44, "lower_mark_eV": -9.6, "upper_mark_eV": -2.6}, "Ga 4p": {"electrons_per_atom": 2.7, "centre_eV": -3.88, "lower_mark_eV": -6.8, "upper_mark_eV": -1.0}}, "states_at_the_fermi_level_per_eV_per_atom": 0.62, "mean_states_per_eV_per_atom_in_ranges_from_the_fermi_level": {"−1.5 to 0 eV": 0.95, "−0.3 to 0 eV": 0.64, "0 to 0.3 eV": 0.69, "0 to 1.5 eV": 0.98}, "shares_at_the_fermi_level_percent": {"V 3d": 53, "Ni 3d": 33, "Ga 4p": 6, "Ga 4s": 1, "the rest": 8}, "states_at_the_fermi_level_per_eV_per_atom_of_its_element": {"V 3d": 0.98, "Ni 3d": 0.41, "Ga 4s": 0.048, "Ga 4p": 0.21}}, "ground_state": {"method": "r²SCAN", "program": "our DFT code", "energy_above_hull_meV_per_atom": 69, "magnetic_order": "ferromagnetic"}, "notes_on_the_results": {"notes": ["Within 1.5 eV of the Fermi level the density of states, per eV and atom and averaged over about 0.1 eV, is highest (1.46) at the lower end of that range. Within 1.5 eV of the Fermi level it is lowest (0.62) at −0.05 eV."]}, "run_times": {"this_property": ["Our DFT code, r²SCAN single point with density of states (6 atoms, 10×10×10 k-mesh, 6,156-point k-mesh for the density of states, spin-polarised): 49 s on 16 vCPUs (AMD EPYC)."]}}